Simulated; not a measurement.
{"formula": "NiMnTeS", "space_group": "R3m", "property": "phonon spectrum", "method": {"name": "harmonic phonons by finite displacements in r²SCAN+rVV10", "program": "The DFT code for the forces and phonopy 4.13 for the dynamical matrices, with our own scripts for the force constants, their interpolation and the sums", "known_error": "In our tests on crystals that r²SCAN makes magnetic metals, the highest optical frequency at Γ, without any longitudinal shift, was typically 4% from the measured one and at worst 19% (12 crystals), but it gave a stable ferromagnet (hcp Co) a large imaginary mode in two programs. Those tests had phonopy's usual interpolation, and not this one, which hasn't been tested against measurement. It's least sure for the softest sound waves, which it can make too stiff or too soft, and so for the displacements, above all in layers, chains or molecules."}, "notes": ["The force constants are from frozen waves at 4 distinct wavevectors, on a superlattice that is at least 7 Å across. The softest waves were calculated again with more k-points.", "The electrons are smeared by 0.15 eV, which weakens any anomaly that comes from the Fermi surface.", "The sums over the modes are given whether or not the crystal survives to each temperature, and leave out anharmonicity, thermal expansion, the electrons' part and the spins' part.", "The k-points can move a metal's low modes far: in our tests a denser mesh raised one by half in one metal, and made a large imaginary one real in another.", "An instability that the Fermi surface causes between the calculated wavevectors could be missed, as could a weak one to a uniform strain.", "The Debye temperature is that of a Debye spectrum with the same mean frequency, and can lie far from the usual one, which rests on the sound waves.", "Wavevectors q are in the reciprocal axes of the conventional cell.", "The values leave out spin–orbit coupling.", "The remaining notes are on the crystal's structure and ground state.", "Without a U, r²SCAN+rVV10 can turn an insulating sulfide or selenide with moments into a metal, as r²SCAN did GaV₄S₈ in our tests, though most such metals had no gap in HSE06 either.", "r²SCAN+rVV10 can give a metal moments that are too large, or that the real one lacks, and can choose the wrong order."], "caution": "Some of these results are doubtful; see the notes after them.", "values": {"has_imaginary_modes": false, "highest_frequency_cm-1": 343, "optical_frequencies_at_gamma_cm-1": [104, 104, 139, 209, 233, 233, 262, 262, 336], "frequencies_at_zone_boundary_cm-1": {"q = (0, 0, 3/2)": [21, 21, 48, 103, 103, 131, 205, 233, 233, 262, 262, 332], "q = (0, 1/2, 1)": [50, 62, 96, 116, 121, 175, 201, 223, 230, 251, 269, 343], "q = (1/2, 0, 1/2)": [54, 64, 95, 120, 120, 172, 201, 222, 229, 251, 268, 342]}, "dispersion_cm-1": {"(ζ, 0, 0)": {"ζ = 0": [0, 0, 0, 104, 104, 139, 209, 233, 233, 262, 262, 336], "ζ = 3/8*": [51, 62, 87, 119, 122, 167, 197, 224, 231, 253, 267, 341], "ζ = 3/4*": [45, 54, 78, 112, 117, 149, 196, 228, 233, 258, 265, 338], "ζ = 9/8*": [28, 39, 52, 106, 110, 136, 203, 231, 233, 261, 263, 334], "ζ = 3/2": [50, 62, 96, 116, 121, 175, 201, 223, 230, 251, 269, 343]}, "(ζ, ζ, 0)": {"ζ = 0": [0, 0, 0, 104, 104, 139, 209, 233, 233, 262, 262, 336], "ζ = 1/6*": [44, 66, 77, 111, 125, 153, 196, 226, 232, 255, 267, 339], "ζ = 1/4*": [58, 76, 100, 111, 131, 165, 196, 220, 232, 248, 272, 341], "ζ = 1/3*": [58, 86, 104, 113, 135, 166, 196, 217, 233, 244, 275, 342], "ζ = 1/2": [50, 62, 96, 116, 121, 175, 201, 223, 230, 251, 269, 343]}, "(0, 0, ζ)": {"ζ = 0": [0, 0, 0, 104, 104, 139, 209, 233, 233, 262, 262, 336], "ζ = 3/8*": [8, 8, 18, 104, 104, 138, 209, 233, 233, 262, 262, 335], "ζ = 3/4*": [15, 15, 33, 103, 103, 136, 207, 233, 233, 262, 262, 334], "ζ = 9/8*": [19, 19, 44, 103, 103, 133, 206, 233, 233, 262, 262, 333], "ζ = 3/2": [21, 21, 48, 103, 103, 131, 205, 233, 233, 262, 262, 332]}}, "density_of_states": {"bin_width_cm-1": 20, "percent_of_modes": [0, 2, 9, 7, 5, 12, 7, 3, 5, 7, 3, 15, 7, 9, 0, 0, 3, 5]}, "mean_frequency_cm-1": 175, "mean_frequency_by_element_cm-1": {"Ni": 197, "Mn": 157, "Te": 114, "S": 234}, "debye_temperature_of_the_mean_frequency_K": 337, "widest_gap_cm-1": 57, "branch_groups": [{"branches": 6, "range_cm-1": [0, 175], "kinetic_energy_percent": {"Te": 40, "Mn": 35, "S": 13, "Ni": 12}}, {"branches": 1, "range_cm-1": [194, 209], "kinetic_energy_percent": {"Ni": 52, "Te": 24, "Mn": 14, "S": 10}}, {"branches": 2, "range_cm-1": [217, 233], "kinetic_energy_percent": {"Ni": 70, "Te": 18}}, {"branches": 2, "range_cm-1": [244, 275], "kinetic_energy_percent": {"S": 63, "Mn": 30}}, {"branches": 1, "range_cm-1": [332, 343], "kinetic_energy_percent": {"S": 68, "Ni": 23}}], "zero_point_energy_meV_per_atom": 32.6, "vibrational_free_energy_meV_per_atom": {"50 K": 32, "100 K": 28, "200 K": 8, "298 K": -23, "600 K": -158, "1000 K": -397}, "vibrational_entropy_J_per_K_mol_atoms": {"50 K": 4.4, "100 K": 12.2, "200 K": 25.1, "298 K": 34.0, "600 K": 50.8, "1000 K": 63.4}, "isochoric_heat_capacity_J_per_K_mol_atoms": {"50 K": 7.5, "100 K": 15.2, "200 K": 21.4, "298 K": 23.2, "600 K": 24.5, "1000 K": 24.8}, "isochoric_specific_heat_at_298_K_J_per_g_K": 0.34, "mean_on_site_force_constant_N_per_m": {"Ni": 154, "Mn": 99, "Te": 127, "S": 117}, "rms_displacement_along_one_axis_at_298_K_Å": {"Ni": 0.109, "Mn": 0.122, "Te": 0.11, "S": 0.116}, "rms_displacement_along_one_axis_at_0_K_Å": {"Ni": 0.045, "Mn": 0.051, "Te": 0.04, "S": 0.055}, "rms_displacement_by_axis_at_298_K_Å": {"Ni": {"c": 0.111, "perpendicular to c": 0.109}, "Mn": {"c": 0.139, "perpendicular to c": 0.113}, "Te": {"c": 0.123, "perpendicular to c": 0.102}, "S": {"c": 0.11, "perpendicular to c": 0.119}}}, "structure": {"cell": {"a": 3.881, "c": 18.917}, "sites": [["Ni", "3a", 0, 0, 0], ["Mn", "3a", 0, 0, 0.4025], ["Te", "3a", 0, 0, 0.6115], ["S", "3a", 0, 0, 0.117]], "relaxed_in": "r²SCAN+rVV10", "starting_structure": "a calculated one from the Alexandria database"}, "ground_state": {"method": "r²SCAN+rVV10", "program": "dft", "energy_above_hull_meV_per_atom": 126, "magnetic_order": "antiferromagnetic"}, "notes_on_the_results": {"notes": ["For the interpolation, each force constant is shared among its pair's periodic images, with weights that fall as the seventh power of their distance, and the shares are then adjusted to meet Born and Huang's conditions of rotational invariance and zero stress. That leaves the modes at the superlattice's own wavevectors as they were calculated.", "The zone's boundary is listed only where a wave doubles the cell. The softest mode there has 48% of its kinetic energy on Te, 22% on Ni, 20% on Mn and 11% on S, and moves the atoms mostly perpendicular to c.", "The displacements are rough, since they rest on long waves that slide layers, chains or molecules past one another.", "The forces are those of its calculated antiferromagnetic order at 0 K.", "The dispersion's lines are in the reciprocal axes of the conventional cell, and run from Γ up to the wave that doubles the primitive cell. A point with * is interpolated, which is least sure for the lowest branches, and can make a real mode imaginary, or an imaginary one real. On a superlattice under 10 Å across, a low mode with * can be off by half or more, as one was in our test of HfVGe."]}, "run_times": {"this_property": ["r²SCAN+rVV10 single point, 34 runs (spin-polarised): from 39 s (8 atoms, 1,024 k-points) to 7.8 min (8 atoms, 2,420 k-points) on 16 vCPUs, summing to 99 min.", "phonopy, phonon spectrum and thermal properties from given force constants (4 atoms): 2 s on 4 vCPUs (AMD EPYC).", "phonopy, phonon spectrum and thermal properties from given force constants (4 atoms): 2 s on 1 vCPU (Intel Xeon).", "phonopy, phonon density of states from given force constants (4 atoms): 1 s on 1 vCPU (Intel Xeon).", "phonopy, phonon dispersion from given force constants (4 atoms): 1 s on 1 vCPU (Intel Xeon).", "Together these used 26 vCPU-hours."]}}